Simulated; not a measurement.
{"formula": "NaCo(SO4)F·2H2O", "space_group": "P2_1/m", "property": "effective masses", "method": {"name": "r²SCAN+U without spin–orbit coupling or phonons, as the bare bands' conductivity masses, averaged over each edge's carriers at 300 K", "program": "The DFT code and BoltzTraP2 26.3.1"}, "notes": ["A carrier's mass is the harmonic mean over directions.", "The distance to the next band is the least at one k-point, among the states within 0.1 eV of the edge.", "The moments are held in their order, which a real crystal may have lost at 300 K. Another order, even of nearly the same energy, can halve or double a heavy mass.", "Values are capped at 50 mₑ. A heavier mass is only rough, and the interpolation's noise can make it far too light.", "These masses can depend strongly on the U, and with the same U two codes differed by a quarter in one of our tests. Real carriers in such a crystal may hop as small polarons, which are left out.", "The remaining notes are on the crystal's structure and ground state.", "In our tests on oxides, the gap in r²SCAN with a U missed measured ones by 0.5 eV on average, and was about as often too wide as too narrow.", "r²SCAN+U can choose the wrong magnetic order, or give one to a crystal that really has none."], "caution": "Some of these results are doubtful; see the notes after them.", "structure": {"cell": {"a": 5.695, "b": 7.279, "c": 7.184, "beta": 113.67}, "sites": [["Na", "2e", 0.3763, 0.25, 0.805], ["Co", "2a", 0, 0, 0], ["H", "4f", 0.2974, 0.5904, 0.3777], ["H", "4f", 0.4244, 0.0715, 0.3065], ["S", "2e", 0.8522, 0.25, 0.3058], ["O", "2e", 0.1159, 0.25, 0.4557], ["O", "2e", 0.6688, 0.25, 0.4093], ["O", "4f", 0.2067, 0.5838, 0.8266], ["O", "4f", 0.3319, 0.5449, 0.2634], ["F", "2e", 0.1423, 0.25, 0.9887]], "relaxed_in": "r²SCAN+U (U = 2.3 eV on Co)", "starting_structure": "a measured one, of the deuterated compound, from the Crystallography Open Database"}, "values": {"electron_mass_mₑ": "over 50", "electron_masses_by_direction_mₑ": {"normal to the ab plane": "over 50", "along b": "over 50", "along a": "over 50"}, "electron_density_of_states_mass_mₑ": 42, "effective_density_of_conduction_states_at_300_K_per_cm3": 6.7e+21, "distance_to_the_next_conduction_band_of_its_spin_eV": 0.0, "hole_mass_mₑ": 29, "hole_masses_by_direction_mₑ": {"along b": 11, "at 2° from a": "over 50", "at 2° from the normal to the ab plane": "over 50"}, "hole_density_of_states_mass_mₑ": 19, "effective_density_of_valence_states_at_300_K_per_cm3": 2e+21, "distance_to_the_next_valence_band_of_its_spin_eV": 0.0}, "ground_state": {"method": "r²SCAN+U", "program": "dft", "energy_above_hull_meV_per_atom": 0, "magnetic_order": "antiferromagnetic"}, "notes_on_the_results": {"notes": ["Electrons: 2500 mₑ normal to the ab plane, 5800 along b and 6200 along a, with a harmonic mean of 4100. Their density-of-states mass, with all bands and valleys, is 41.5 mₑ. Two bands of one spin meet at the edge.", "Holes: 10.8 mₑ along b, 110 at 2° from a and 1200 at 2° from the normal to the ab plane, with a harmonic mean of 29.3. Their density-of-states mass, with all bands and valleys, is 18.7 mₑ. At the edge's own wavevector, the next band of its spin lies 0.02 eV lower. Among the states within 0.1 eV of the edge, that vertical distance falls to zero.", "The magnetic cell is twice as large as the crystal's primitive cell. That folds the bands, so the next band can be the same one, brought from another wavevector.", "A check of the slopes at some points suggests that the interpolation makes the electrons about 8% too heavy."], "on_the_method": {"known_error": "We have no test on magnets or on bands as narrow as its electrons' and holes', whose masses depend strongly on the functional and the U, and whose real carriers often hop as small polarons."}}, "run_times": {"this_property": ["r²SCAN+U single point with band energies, 4 runs (56 atoms, 72 k-points, spin-polarised): from 58 s (bands at 32 k-points) to 4.6 min (bands at 320 k-points) on 16 vCPUs (AMD EPYC), summing to 9.8 min.", "BoltzTraP2, band interpolation and Boltzmann transport (56 atoms, 12 bands, 37 irreducible k-points): 5 s on 4 vCPUs (AMD EPYC).", "Together these used 2.6 vCPU-hours."]}}